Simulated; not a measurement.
{"formula": "AcMgON", "space_group": "Pca2_1", "property": "band gap", "method": {"name": "HSE06, without phonons or spin–orbit coupling, but for the values that name the coupling", "program": "dft", "known_error": "In our tests on 150 semiconductors to which it gave 1 to 4 eV, HSE06 missed the measured gap by 0.3 eV on average, and was up to about 1 eV too narrow in ionic ones."}, "notes": ["The change that spin–orbit coupling makes to the gap is from HSE06 made self-consistent with it.", "In our tests on 16 gaps under 4 eV, HSE06 with the coupling was 0.2 eV narrower than measured on average, and it can be 1 eV narrower in an ionic crystal.", "Coordinates of k are in the reciprocal axes of the conventional cell."], "values": {"band_gap_eV": 2.13, "gap_type": "indirect, but nearly direct", "valence_top_at": "Γ", "conduction_bottom_at": "zone-boundary point k = (0, 0.5, 0)", "least_direct_gap_eV": 2.14, "least_direct_gap_at": "Γ", "band_gap_with_spin_orbit_eV": 1.93, "least_direct_gap_with_spin_orbit_eV": 1.95}, "structure": {"cell": {"a": 5.824, "b": 8.218, "c": 5.557}, "sites": [["Mg", "4a", 0.0613, 0.0984, 0], ["Ac", "4a", 0.0202, 0.6604, 0.0092], ["O", "4a", 0.1323, 0.0677, 0.6536], ["N", "4a", 0.0352, 0.6511, 0.528]], "relaxed_in": "r²SCAN", "starting_structure": "a calculated one from the Open Quantum Materials Database"}, "ground_state": {"method": "r²SCAN", "program": "dft", "energy_above_hull_meV_per_atom": 65, "band_gap_eV": 1.51, "band_gap_with_spin_orbit_eV": 1.35, "magnetic_order": "none"}, "run_times": {"this_property": ["HSE06 single point (16 atoms, 32 k-points): 39 s on 16 vCPUs (Intel Xeon).", "HSE06 single point with band energies (16 atoms, 18 k-points, bands at 1 k-point): 34 s on 16 vCPUs (Intel Xeon).", "HSE06+SOC single point with band energies (16 atoms, 18 k-points, bands at 1 k-point): 12 min on 32 vCPUs (Intel Xeon).", "Together these used 6.8 vCPU-hours."]}}